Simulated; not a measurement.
{"reaction": "GaH2(OiPr) → GaH2(OH) + propene", "what": "Loss of an alkene from OiPr in dihydrido(isopropoxo)gallium, in the gas", "ligands": {"OiPr": "isopropoxo", "OH": "hydroxo"}, "about": "Each species is calculated as one uncharged molecule in vacuum, in its lowest form found, whatever its form in a real solid, liquid or vapour. Molecules are chosen to fill series, and some have never been made.", "series": ["Loss of an alkene from OiPr in MH2(OiPr), in the gas", "Loss of an alkene from X in GaH2X, in the gas", "Loss of an alkene from OiPr in Ga(OiPr)Z2, in the gas"], "method": {"program": "The DFT code, in Gaussian basis sets, with all electrons and scalar relativity (X2C).", "structures": "Shapes, conformers and spins were searched with the learned potential OrbMol-v2. The lowest few of each spin were then relaxed in PBE0-D3(BJ), which also gave the harmonic vibrations. That used x2c-TZVPPall on C and H, and the energies' basis on other atoms.", "energies": "Single points on those structures, each with a search for lower electronic states, in x2c-TZVPPall (quadruple zeta from K on) with added diffuse functions, and with no counterpoise correction. Open shells are unrestricted, and so is a singlet where that lowers it. Each species has the spin that is lowest in ωB97M-V, which is the main method. ωB97M(2) is a double hybrid.", "CCSD(T)": "On restricted Hartree–Fock orbitals, in x2c-TZVPPall, plus MP2's change on going to x2c-QZVPPall with added diffuse functions. Hf to Hg instead have cc-pwCVTZ-PP and cc-pwCVQZ-PP, with core potentials. The valence is correlated, with any shells just under it, and the rest is frozen. It isn't extrapolated to a complete basis.", "thermal_terms": "An ideal gas at 1 bar, of rigid rotors with PBE0-D3(BJ)'s unscaled harmonic vibrations. The entropy of modes under about 100 cm⁻¹ is damped by Grimme's formula. Only one conformer counts, so entropies and free energies of floppy molecules are rough. All the methods share these terms, and the spin–orbit shift.", "charges_and_bond_orders": "Intrinsic charges and spin populations come from the DFT code's own form of intrinsic atomic orbitals, and bond orders are Wiberg–Mayer indices in similar orbitals.", "spin_orbit_coupling": "Only degenerate radicals' first-order lowering is counted, from their PBE0 orbitals, or for a free atom from the DFT code's built-in PBE atom."}, "check_against_measurements": "This kind of step is unchecked, as the check had no such case. On 16 measured enthalpies of reductive elimination (of H2, CH4, SiH4 or a halogen, mostly from groups 13 and 14), ωB97M-V is off by a mean of 11 kJ/mol (3.7%), and passes the marks that were set beforehand.", "check_of_the_search": "Of 139 random reactions that were searched again, with 2.5 times the effort and other random starts, 0 of 263 species and 2 of 32 saddles came out over 4 kJ/mol lower. The largest fall in a barrier was 41 kJ/mol (13%). The reaction enthalpies moved by a mean of 0.1 kJ/mol (0.04%). That leaves out 1 whose repeat hadn't ended.", "products_less_reactants": {"enthalpy_at_298_K_kJ_per_mol": {"ωB97M-V": 58.3, "PBE0-D3(BJ)": 67.0, "r²SCAN-D4": 63.4, "ωB97M(2)": 61.2, "CCSD(T)": 56.5}, "agreement": "The 5 values agree on its sign. They span 10 kJ/mol, or 18% of ωB97M-V's.", "its_parts_kJ_per_mol": {"ωB97M-V electronic energy": 68.3, "spin–orbit shift": 0.0, "PBE0-D3(BJ) zero-point energy": -12.7, "heating to 298 K": 2.7}, "PBE0-D3(BJ)_entropy_at_298_K_J_per_mol_K": 169, "ωB97M-V_Gibbs_energy_at_1_bar_kJ_per_mol": {"298 K": 8, "500 K": -27, "700 K": -62}, "D3(BJ)_dispersion's_part_of_PBE0's_value_kJ_per_mol": 8.2}, "barrier": {"path": "One step, in the reactant's spin, in which a hydrogen moves from the alkyl group's second carbon to the ligand's donor atom, whose bond to that group breaks. No other mechanism was searched, and one may be faster.", "search": "It's the lowest found in 24 tries with the learned potential OrbMol-v2, refined in PBE0-D3(BJ). It was followed downhill to both sides in PBE0-D3(BJ) too.", "check_against_measurements": "This kind of step is unchecked, as the check had no such case. A check on 9 measured activation energies (of β-hydride elimination from alkyls of B, Al and Ga, and of the decay of SiH4, Si2H6 and GeH4) missed its marks, as only 5 gave a saddle in PBE0. With ωB97M-V added for such saddles, 9 of the same cases give one, and ωB97M-V is off by a mean of 10 kJ/mol (6.3%), and most on Si2H6, whose saddle lies under its products. Its changes between like molecules are 83% off, and too few are clear for a verdict.", "from_the_separate_reactants_to_the_saddle_without_tunnelling": {"enthalpy_at_298_K_kJ_per_mol": {"ωB97M-V": 257.1, "PBE0-D3(BJ)": 250.2, "r²SCAN-D4": 235.5, "ωB97M(2)": 257.9, "CCSD(T)": 261.0}, "agreement": "The 5 values agree on its sign. They span 25 kJ/mol, or 10% of ωB97M-V's.", "its_parts_kJ_per_mol": {"ωB97M-V electronic energy": 277.9, "spin–orbit shift": 0.0, "PBE0-D3(BJ) zero-point energy": -21.5, "heating to 298 K": 0.7}, "PBE0-D3(BJ)_entropy_at_298_K_J_per_mol_K": 10, "ωB97M-V_Gibbs_energy_at_1_bar_kJ_per_mol": {"298 K": 254, "500 K": 252, "700 K": 250}, "D3(BJ)_dispersion's_part_of_PBE0's_value_kJ_per_mol": -0.5}, "saddle_in_PBE0-D3(BJ)": {"imaginary_wavenumber_cm⁻¹": 1828, "breaking": [{"bond": "C–H", "length_Å": 1.381, "order": 0.41}, {"bond": "O–C", "length_Å": 1.914, "order": 0.45}], "forming": [{"bond": "O–H", "length_Å": 1.257, "order": 0.38}], "moving_hydrogen's_intrinsic_charge_e": 0.34, "centre's_intrinsic_charge_e": 0.7, "atoms_Å": "Ga 0.000 0.000 0.000; H 0.276 -1.274 0.845; H -0.485 0.040 -1.470; C 1.528 3.455 1.595; C 1.346 2.233 2.277; C 2.441 1.241 2.433; O 0.317 1.545 0.818; H 2.517 3.676 1.208; H 0.929 4.306 1.894; H 0.799 2.699 0.698; H 0.530 2.152 2.986; H 3.113 1.265 1.574; H 3.024 1.513 3.320; H 2.067 0.228 2.574"}}, "rates": {"method": "Transition-state theory for this one path, with no tunnelling or recrossing. It's capped where the step or its reverse would outrun the collisions of hard spheres 5 Å across. It's the forward rate alone, in the high-pressure limit, so a small molecule at a reactor's pressure can be far slower, and a surface far faster. The rates aren't checked against measurements, and an error of 10 kJ/mol changes one 8-fold at 300 °C. The methods share their entropies, whose error can be tenfold too, and isn't in the spread.", "200 °C": {"log10_of_the_rate_per_s": {"ωB97M-V": -14.8, "PBE0-D3(BJ)": -14.1, "r²SCAN-D4": -12.5, "ωB97M(2)": -14.9, "CCSD(T)": -15.3}, "spread_across_methods_in_powers_of_ten": 2.8, "in_ωB97M-V": {"set_by": "the saddle", "ΔH_kJ_per_mol": 258, "log10_of_the_prefactor_of_exp(−ΔH/RT)_per_s": 13.6}}, "300 °C": {"log10_of_the_rate_per_s": {"ωB97M-V": -9.8, "PBE0-D3(BJ)": -9.2, "r²SCAN-D4": -7.8, "ωB97M(2)": -9.9, "CCSD(T)": -10.2}, "spread_across_methods_in_powers_of_ten": 2.3, "in_ωB97M-V": {"set_by": "the saddle", "ΔH_kJ_per_mol": 258, "log10_of_the_prefactor_of_exp(−ΔH/RT)_per_s": 13.7}}, "400 °C": {"log10_of_the_rate_per_s": {"ωB97M-V": -6.2, "PBE0-D3(BJ)": -5.7, "r²SCAN-D4": -4.6, "ωB97M(2)": -6.3, "CCSD(T)": -6.5}, "spread_across_methods_in_powers_of_ten": 2.0, "in_ωB97M-V": {"set_by": "the saddle", "ΔH_kJ_per_mol": 259, "log10_of_the_prefactor_of_exp(−ΔH/RT)_per_s": 13.8}}}, "species": [{"species": "GaH2(OiPr)", "name": "dihydrido(isopropoxo)gallium", "formula": "C3H9GaO", "spin": "singlet", "starts_relaxed": {"by the learned potential": 32, "by DFT, until clearly higher": 2}, "in_PBE0-D3(BJ)": {"bonds_to_the_centre": [{"ligand": "H", "count": 1, "distances_Å": {"Ga–H": 1.55}, "bond_order": 0.91, "relaxed_force_constant_N_per_m": 230, "ligand's_intrinsic_charge_e": -0.17}, {"ligand": "H", "count": 1, "distances_Å": {"Ga–H": 1.54}, "bond_order": 0.94, "relaxed_force_constant_N_per_m": 241, "ligand's_intrinsic_charge_e": -0.15}, {"ligand": "OiPr", "count": 1, "distances_Å": {"Ga–O": 1.774}, "bond_order": 0.91, "relaxed_force_constant_N_per_m": 377, "ligand's_intrinsic_charge_e": -0.42}], "angles_degrees": {"H–Ga–H": [131], "H–Ga–O": [114, 116]}, "centre's_charge_e": {"intrinsic": 0.74, "Bader": 1.38}, "dipole_moment_D": 1.06, "highest_filled_level_eV": -7.82, "orbital_gap_eV": 6.59, "zero_point_energy_kJ_per_mol": 292.8, "entropy_at_298_K_J_per_mol_K": 358, "strongest_harmonic_infrared_bands_[cm⁻¹,km/mol]": [[720, 138], [1163, 120], [1994, 114], [2040, 146], [3128, 103]], "atoms_Å": "Ga 0.000 0.000 0.000; H -0.885 -0.221 1.253; H -0.134 -0.554 -1.430; C 1.674 3.183 1.292; C 1.711 1.677 1.466; C 3.071 1.196 1.932; O 1.402 1.062 0.231; H 1.916 3.691 2.228; H 0.684 3.509 0.969; H 2.398 3.488 0.533; H 0.964 1.396 2.225; H 3.830 1.450 1.189; H 3.346 1.658 2.882; H 3.072 0.112 2.062"}}, {"species": "GaH2(OH)", "name": "dihydrido(hydroxo)gallium", "formula": "H3GaO", "spin": "singlet", "starts_relaxed": {"by the learned potential": 24, "by DFT, until clearly higher": 3}, "in_PBE0-D3(BJ)": {"bonds_to_the_centre": [{"ligand": "H", "count": 2, "distances_Å": {"Ga–H": 1.54}, "bond_order": 0.94, "relaxed_force_constant_N_per_m": 242, "ligand's_intrinsic_charge_e": -0.16}, {"ligand": "OH", "count": 1, "distances_Å": {"Ga–O": 1.781}, "bond_order": 0.92, "relaxed_force_constant_N_per_m": 371, "ligand's_intrinsic_charge_e": -0.44}], "angles_degrees": {"H–Ga–H": [129], "H–Ga–O": [113, 117]}, "centre's_charge_e": {"intrinsic": 0.78, "Bader": 1.39}, "dipole_moment_D": 1.5, "highest_filled_level_eV": -8.58, "orbital_gap_eV": 7.33, "zero_point_energy_kJ_per_mol": 70.8, "entropy_at_298_K_J_per_mol_K": 263, "strongest_harmonic_infrared_bands_[cm⁻¹,km/mol]": [[472, 96], [682, 174], [854, 101], [1998, 145], [2044, 126]], "atoms_Å": "Ga 0.000 0.000 0.000; H 0.394 -1.462 -0.280; H 0.670 1.308 -0.489; O -1.439 0.155 1.039; H -1.697 1.058 1.222"}}, {"species": "propene", "name": "propene", "formula": "C3H6", "smiles": "C=CC", "spin": "singlet"}], "run_times": ["search over shapes, conformers and spins, with the learned potential OrbMol-v2, 3 runs (5 to 14 atoms): 18 to 88 s each on 4 vCPUs (AMD EPYC).", "PBE0-D3(BJ) relaxations and vibrations, in the DFT code, 3 runs (5 to 14 atoms): 12 to 188 s each on 4 vCPUs (AMD EPYC).", "single points in four functionals, with PBE0's charges and bond orders, in the DFT code, 4 runs (5 to 14 atoms): 27 to 136 s each on 4 vCPUs (AMD EPYC).", "CCSD(T) in a triple-zeta basis, and MP2 in a quadruple-zeta one, in the DFT code, 2 runs (14 atoms): 50 to 70 s each on 16 vCPUs (AMD EPYC).", "CCSD(T) in a triple-zeta basis, and MP2 in a quadruple-zeta one, in the DFT code (5 atoms): 12 s on 4 vCPUs (AMD EPYC).", "CCSD(T) in a triple-zeta basis, and MP2 in a quadruple-zeta one, in the DFT code (9 atoms): 7 s on 8 vCPUs (AMD EPYC).", "search for the saddle point, with the learned potential OrbMol-v2 (14 atoms): 215 s on 4 vCPUs (AMD EPYC).", "PBE0-D3(BJ) saddle search and vibrations, in the DFT code (14 atoms): 235 s on 4 vCPUs (AMD EPYC)."]}